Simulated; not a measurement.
{"formula": "SrPd5Te2", "space_group": "Immm", "property": "optical response and colour of a metal", "method": {"name": "r²SCAN", "program": "dft", "known_error": "In our tests on 21 metals, its reflectance near 633 nm missed the measured one by 4 percentage points in the median, but by 19 to 28 in copper, TiN and AuAl₂, and in an earlier test by 38 in VN."}, "notes": ["The spectrum is that of independent particles, without local fields or spin–orbit coupling. The free electrons' damping isn't calculated, but taken as 0.1 eV. The transitions between bands are smeared by 0.1 eV, and their lifetimes, which would smooth peaks and dips, are left out.", "A reflectance is a flat surface's at normal incidence, and the colour is that of its mirror reflection in daylight. They and ε are means over polarisations. The film is free-standing and has that mean ε, and the sunlight is AM1.5G. The sphere is far smaller than the wavelength, and a value for a range is a mean over photon energy.", "The lowest plasmon is taken as the first energy at which ε₁ rises through zero with an ε₂ under 2, or under 5 if that zero is sharp. The strongest peak of energy loss can lie far higher. Over 8 eV ε₁ often grazes zero, so the plasmon can be many eV wide, and another zero could have counted. Its energy hasn't been tested against measurement."], "values": {"unscreened_plasma_energy_of_free_electrons_eV": 3.31, "least_unscreened_plasma_energy_over_polarisations_eV": 2.88, "polarisation_of_plasmon_and_onset": "along a", "lowest_plasmon_eV": 12.8, "interband_onset_eV": null, "reflectance_percent": {"450 nm": 36, "550 nm": 42, "633 nm": 43, "650 nm": 44}, "permittivity_at_633_nm": {"ε1": -0.35, "ε2": 10}, "interband_ε2": {"0.5 eV": 69, "0.75 eV": 37, "1 eV": 21, "1.25 eV": 14, "1.5 eV": 12, "2 eV": 10, "3 eV": 7.4, "5 eV": 5.7}, "plasmonic_quality_−ε1/ε2_at_633_nm": 0.03, "colour_CIELAB": {"L*": 71, "a*": -2, "b*": 6, "C*": 6}, "sunlight_absorbed_by_an_opaque_piece_percent": 48, "daylight_through_a_10_nm_film_percent": 40, "width_of_hyperbolic_range_eV": 0.0, "absorption_of_a_small_sphere_in_water_um2_per_um3": {"400 to 700 nm": 24, "700 to 1350 nm": 10}, "mean_interband_ε2_from_800_to_2500_nm": 27}, "structure": {"cell": {"a": 4.348, "b": 7.342, "c": 10.325}, "sites": [["Sr", "2a", 0, 0, 0], ["Pd", "2d", 0.5, 0, 0.5], ["Pd", "8l", 0, 0.1861, 0.3637], ["Te", "4j", 0.5, 0, 0.2515]], "relaxed_in": "r²SCAN", "starting_structure": "a calculated one from the Alexandria database"}, "ground_state": {"method": "r²SCAN", "program": "dft", "energy_above_hull_meV_per_atom": 123, "magnetic_order": "none"}, "notes_on_the_results": {"notes": ["The free electrons' plasma energy is 3.31 eV (3.9 along a, 2.9 along b and 3.1 along c). The plasmon is given for light polarised along a, where the crystal conducts best. That polarisation's ε₁ first rises through zero at 1.69 eV, but with an ε₂ of 7.6 that is too damped to count as a plasmon. The lowest zero that is sharp, or has little loss, is the plasmon at 12.80 eV.", "For light polarised along a, the ε₂ of the transitions between bands is already over 1 at 0.3 eV, the lowest energy that is looked at, so no onset is given. A clear window, in which it stays under 1 just above the plasmon, is looked for only where the plasmon lies under 5 eV.", "At 633 nm, by axis, ε is 2.0 + 8.3i along a, −0.99 + 11i along b and −2.0 + 12i along c. Depending on the polarisation, it reflects 35% along a, 46% along b and 49% along c, a contrast of 14 points.", "The absorption of a small sphere of it in water has no strong, clear peak between 0.5 and 5 eV, but rises to 50 μm² per μm³ by 5 eV. The sphere's plasmon needs ε₁ near −3.5 and a small ε₂.", "From 1.70 eV to 3.55 eV, ε₁ is negative for one polarisation and positive for another, and that is the widest of several such stretches. But to count as hyperbolic it has to be larger in size than ε₂ in both, and no such range is 0.05 eV wide. Within that stretch it comes nearest at 2.25 eV, where ε is 2.0 + 9.4i along a, 1.4 + 11i along b and −2.3 + 11i along c."]}, "run_times": {"this_property": ["r²SCAN single point with independent-particle optics (8 atoms, 360 k-points, 146 bands, k·p interpolation between the k-points): 1.7 min on 4 vCPUs (AMD EPYC)."]}}